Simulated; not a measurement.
{"formula": "ScMg2Ag", "space_group": "Cmcm", "property": "plasma frequency and Fermi velocity", "method": {"name": "r²SCAN", "program": "The DFT code and BoltzTraP2 26.3.1", "known_error": "In our tests on 28 metals, its plasma frequencies missed the measured ones by 13% in the median and were mostly too high, most of all in the magnets Fe and FeSn, at 1.7 and 2.6 times the measured."}, "notes": ["BoltzTraP2 interpolated the bands from 551 irreducible k-points. The sums over the Fermi surface are at 300 K, without spin–orbit coupling. The plasma frequency is Drude's, unscreened. All electrons are taken to have one mean free path λ, which isn't calculated. Correlations that make electrons heavier are left out."], "values": {"plasma_frequency_eV": 3.65, "rms_fermi_velocity_1e5_m_per_s": 3.98, "resistivity_times_mean_free_path_1e-16_ohm_m2": 15.8, "lowest_plasma_frequency_eV": 3.6, "highest_plasma_frequency_eV": 3.67, "resistivity_times_mean_free_path_along_best_axis_1e-16_ohm_m2": 15.2, "resistivity_times_mean_free_path_along_worst_axis_1e-16_ohm_m2": 16.4}, "structure": {"cell": {"a": 3.533, "b": 10.863, "c": 8.846}, "sites": [["Sc", "4c", 0, 0.0503, 0.25], ["Mg", "8f", 0, 0.3637, 0.0416], ["Ag", "4c", 0, 0.7599, 0.25]], "relaxed_in": "r²SCAN", "starting_structure": "a calculated one from the Alexandria database"}, "ground_state": {"method": "r²SCAN", "program": "dft", "energy_above_hull_meV_per_atom": 12, "magnetic_order": "none"}, "notes_on_the_results": {"notes": ["The plasma frequency is 3.67 eV along c, 3.66 along a and 3.60 along b, with a root mean square of 3.65. On their own k-mesh, these sums have 0.68 states per eV and atom at the Fermi level.", "The resistivity times λ is 15.2 × 10⁻¹⁶ Ω m² along c, 15.8 along a and 16.4 along b, with a harmonic mean of 15.8."]}, "run_times": {"this_property": ["r²SCAN single point with band energies (8 atoms, 288 k-points, bands at 88 k-points): 25 s on 4 vCPUs (Intel Xeon).", "r²SCAN single point with band energies, 4 runs (8 atoms, 288 k-points): from 8 s (bands at 238 k-points) to 13 s (bands at 551 k-points) on 16 vCPUs (Intel Xeon), summing to 41 s.", "BoltzTraP2, band interpolation and Boltzmann transport, 3 runs (8 atoms, 7 bands): from 6 s (88 irreducible k-points) to 8 s (238 irreducible k-points) on 4 vCPUs (Intel Xeon), summing to 21 s.", "Together these used 14 vCPU-minutes."]}}